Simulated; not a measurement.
{"formula": "W2MoSe6", "space_group": "P-6m2", "property": "lattice thermal conductivity", "of": {"temperature_K": 300}, "method": {"name": "harmonic phonons by finite displacements in r²SCAN+rVV10", "program": "Our DFT code for the forces and phonopy 4.13 for the interpolation, with our own scripts for the force constants and sums", "known_error": "In our tests of r²SCAN, 11 of 136 crystals with a measured structure had an imaginary mode, and in 7 crystals whose lowest mode was at 20i to 73i cm⁻¹, VASP's lay within 9 cm⁻¹ of it."}, "notes": ["The values leave out spin–orbit coupling.", "The remaining notes are on the crystal's structure and ground state.", "The gap in r²SCAN+rVV10 is typically 20 to 30% too narrow, by our tests."], "caution": "Some of these results are doubtful; see the notes after them.", "structure": {"cell": {"a": 3.301, "c": 20.302}, "sites": [["W", "2g", 0, 0, 0.3232], ["Mo", "1c", "1/3", "2/3", 0], ["Se", "2g", 0, 0, 0.0817], ["Se", "2h", "1/3", "2/3", 0.2412], ["Se", "2h", "1/3", "2/3", 0.4052]], "relaxed_in": "r²SCAN+rVV10", "starting_structure": "a calculated one from the Alexandria database"}, "values": {"conductivity_W_per_m_K": null}, "ground_state": {"method": "r²SCAN+rVV10", "program": "our DFT code", "energy_above_hull_meV_per_atom": 11, "magnetic_order": "none"}, "notes_on_the_results": {"notes": ["No conductivity was calculated, since the Boltzmann equation needs every phonon to be real.", "There are imaginary modes at 1 of the 4 wavevectors that were calculated. The lowest calculated mode is 9i cm⁻¹ at A. It has 49% of its kinetic energy on Se and 43% on W, and moves the atoms mostly perpendicular to c. So the crystal would probably distort at 0 K, unless zero-point motion prevents it. Heat can make such a structure stable, which harmonic phonons can't show.", "The remaining notes are on the crystal's structure and ground state.", "The crystal lies 11 meV per atom above another structure of this formula, one from our own calculations in space group Cmcm."]}, "run_times": {"this_property": ["Our DFT code, r²SCAN+rVV10 single point (9 atoms, 200 k-points): 22 s on 4 vCPUs (AMD EPYC).", "Our DFT code, r²SCAN+rVV10 single point, 33 runs: from 13 s (9 atoms, 200 k-points) to 35 s (18 atoms, 100 k-points) on 16 vCPUs (AMD EPYC), summing to 13 min.", "Our DFT code, r²SCAN DFPT permittivity and Born charges with their ground state (9 atoms, 200 k-points, further k-points of its own for the field's response): 32 s on 16 vCPUs (AMD EPYC).", "phonopy, phonon spectrum and thermal properties from given force constants (9 atoms): 2 s on 4 vCPUs (AMD EPYC).", "phonopy, phonon density of states from given force constants (9 atoms): 1 s on 4 vCPUs (AMD EPYC).", "Together these used 3.6 vCPU-hours."]}}